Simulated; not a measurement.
{"reaction": "SiMe(OMe)3 + H2O → SiMe(OH)(OMe)2 + MeOH", "what": "Exchange of OMe in trimethoxy(methyl)silane with H2O, in the gas", "ligands": {"Me": "methyl", "OMe": "methoxo", "OH": "hydroxo"}, "about": "Each species is calculated as one uncharged molecule in vacuum, in its lowest form found, whatever its form in a real solid, liquid or vapour. Molecules are chosen to fill series, and some have never been made.", "series": ["Exchange of X in SiMeX3 with H2O, in the gas", "Exchange of OMe in Si(OMe)3Z with H2O, in the gas", "Exchange of OMe in SiMe(OMe)3 with a co-reactant, in the gas"], "method": {"program": "The DFT code, in Gaussian basis sets, with all electrons and scalar relativity (X2C).", "structures": "Shapes, conformers and spins were searched with the learned potential OrbMol-v2. The lowest few of each spin were then relaxed in PBE0-D3(BJ), which also gave the harmonic vibrations. That used x2c-TZVPPall on C and H, and the energies' basis on other atoms.", "energies": "Single points on those structures, each with a search for lower electronic states, in x2c-TZVPPall (quadruple zeta from K on) with added diffuse functions, and with no counterpoise correction. Open shells are unrestricted, and so is a singlet where that lowers it. Each species has the spin that is lowest in ωB97M-V, which is the main method. ωB97M(2) is a double hybrid.", "CCSD(T)": "On restricted Hartree–Fock orbitals, in x2c-TZVPPall, plus MP2's change on going to x2c-QZVPPall with added diffuse functions. Hf to Hg instead have cc-pwCVTZ-PP and cc-pwCVQZ-PP, with core potentials. The valence is correlated, with any shells just under it, and the rest is frozen. It isn't extrapolated to a complete basis.", "thermal_terms": "An ideal gas at 1 bar, of rigid rotors with PBE0-D3(BJ)'s unscaled harmonic vibrations. The entropy of modes under about 100 cm⁻¹ is damped by Grimme's formula. Only one conformer counts, so entropies and free energies of floppy molecules are rough. All the methods share these terms, and the spin–orbit shift.", "charges_and_bond_orders": "Intrinsic charges and spin populations come from the DFT code's own form of intrinsic atomic orbitals, and bond orders are Wiberg–Mayer indices in similar orbitals.", "spin_orbit_coupling": "Only degenerate radicals' first-order lowering is counted, from their PBE0 orbitals, or for a free atom from the DFT code's built-in PBE atom."}, "check_against_measurements": "This reaction counts as unchecked, as the check had too few cases like it. On 30 measured exchange enthalpies (nearly all the mean, per ligand, of replacing all of a centre's halides, methyls or hydrides with HF or water), ωB97M-V is off by a mean of 5 kJ/mol (11%), and passes the marks that were set beforehand.", "check_of_the_search": "Of 139 random reactions that were searched again, with 2.5 times the effort and other random starts, 0 of 263 species and 2 of 32 saddles came out over 4 kJ/mol lower. The largest fall in a barrier was 41 kJ/mol (13%). The reaction enthalpies moved by a mean of 0.1 kJ/mol (0.04%). That leaves out 1 whose repeat hadn't ended.", "products_less_reactants": {"enthalpy_at_298_K_kJ_per_mol": {"ωB97M-V": 1.6, "PBE0-D3(BJ)": 0.8, "r²SCAN-D4": 0.6, "ωB97M(2)": 1.9, "CCSD(T)": 3.1}, "agreement": "The 5 values leave its sign open, as at least one is within 4 kJ/mol of zero. They span 2 kJ/mol.", "its_parts_kJ_per_mol": {"ωB97M-V electronic energy": 1.0, "spin–orbit shift": 0.0, "PBE0-D3(BJ) zero-point energy": 3.5, "heating to 298 K": -2.9}, "PBE0-D3(BJ)_entropy_at_298_K_J_per_mol_K": 16, "ωB97M-V_Gibbs_energy_at_1_bar_kJ_per_mol": {"298 K": -3, "500 K": -8, "700 K": -13}, "D3(BJ)_dispersion's_part_of_PBE0's_value_kJ_per_mol": 3.9}, "barrier": {"path": "One step, in the reactant's spin, in which one molecule of the co-reactant binds to the centre, and passes a hydrogen to the leaving ligand's donor atom. No other mechanism was searched, and one may be faster. Any complex of the two reactants isn't calculated here. Where a Lewis acid meets a base such as NH3 or H2O, the barrier from their complex can be higher by 100 kJ/mol or more.", "search": "It's the lowest found in 32 tries with the learned potential OrbMol-v2, refined in PBE0-D3(BJ). Only the potential's own saddle, which lies close by, was followed downhill to both sides.", "check_against_measurements": "This kind of step is unchecked, as the check had no such case. A check on 9 measured activation energies (of β-hydride elimination from alkyls of B, Al and Ga, and of the decay of SiH4, Si2H6 and GeH4) missed its marks, as only 5 gave a saddle in PBE0. With ωB97M-V added for such saddles, 9 of the same cases give one, and ωB97M-V is off by a mean of 10 kJ/mol (6.3%), and most on Si2H6, whose saddle lies under its products. Its changes between like molecules are 83% off, and too few are clear for a verdict.", "from_the_separate_reactants_to_the_saddle_without_tunnelling": {"enthalpy_at_298_K_kJ_per_mol": {"ωB97M-V": 92.4, "PBE0-D3(BJ)": 88.7, "r²SCAN-D4": 83.1, "ωB97M(2)": 96.5, "CCSD(T)": 98.7}, "agreement": "The 5 values agree on its sign. They span 16 kJ/mol, or 17% of ωB97M-V's.", "its_parts_kJ_per_mol": {"ωB97M-V electronic energy": 96.0, "spin–orbit shift": 0.0, "PBE0-D3(BJ) zero-point energy": 4.1, "heating to 298 K": -7.7}, "PBE0-D3(BJ)_entropy_at_298_K_J_per_mol_K": -177, "ωB97M-V_Gibbs_energy_at_1_bar_kJ_per_mol": {"298 K": 145, "500 K": 180, "700 K": 214}, "D3(BJ)_dispersion's_part_of_PBE0's_value_kJ_per_mol": -10.3}, "saddle_in_PBE0-D3(BJ)": {"imaginary_wavenumber_cm⁻¹": 732, "breaking": [{"bond": "O–H", "length_Å": 1.304, "order": 0.33}, {"bond": "Si–O", "length_Å": 1.867, "order": 0.46}], "forming": [{"bond": "O–H", "length_Å": 1.115, "order": 0.48}, {"bond": "Si–O", "length_Å": 1.883, "order": 0.45}], "moving_hydrogen's_intrinsic_charge_e": 0.4, "centre's_intrinsic_charge_e": 1.65, "atoms_Å": "Si 0.000 0.000 0.000; C 0.888 1.458 -0.743; H 1.649 1.110 -1.441; H 1.355 2.088 0.015; H 0.189 2.076 -1.313; C 1.287 -1.607 1.792; O 0.792 -1.367 0.495; H 1.822 -2.559 1.771; H 1.978 -0.823 2.112; H 0.481 -1.665 2.526; C -2.802 -0.653 0.410; O -1.815 -0.075 -0.430; H -2.716 -0.219 1.404; H -3.785 -0.439 -0.007; H -2.663 -1.734 0.486; C -0.913 1.812 1.810; O -0.365 0.552 1.555; H -1.808 2.011 1.205; H -0.197 2.617 1.613; H -1.198 1.867 2.863; O -0.169 -0.838 -1.677; H -1.399 -0.666 -1.280; H 0.189 -1.725 -1.621"}}, "rates": {"method": "Transition-state theory for this one path, with no tunnelling or recrossing, for a free precursor molecule in 100 Pa of the co-reactant. It's capped where the step or its reverse would outrun the collisions of hard spheres 5 Å across. Where the two bind by over about 90 kJ/mol, most of the precursor can be held as their complex, and reacts more slowly than this. It's the forward rate alone, in the high-pressure limit, so a small molecule at a reactor's pressure can be far slower, and a surface far faster. The rates aren't checked against measurements, and an error of 10 kJ/mol changes one 8-fold at 300 °C. The methods share their entropies, whose error can be tenfold too, and isn't in the spread.", "200 °C": {"log10_of_the_rate_per_s": {"ωB97M-V": -9.4, "PBE0-D3(BJ)": -9.0, "r²SCAN-D4": -8.3, "ωB97M(2)": -9.8, "CCSD(T)": -10.1}, "spread_across_methods_in_powers_of_ten": 1.7, "in_ωB97M-V": {"set_by": "the saddle", "ΔH_kJ_per_mol": 92, "log10_of_the_prefactor_of_exp(−ΔH/RT)_per_s": 0.8}}, "300 °C": {"log10_of_the_rate_per_s": {"ωB97M-V": -7.5, "PBE0-D3(BJ)": -7.1, "r²SCAN-D4": -6.6, "ωB97M(2)": -7.8, "CCSD(T)": -8.0}, "spread_across_methods_in_powers_of_ten": 1.4, "in_ωB97M-V": {"set_by": "the saddle", "ΔH_kJ_per_mol": 92, "log10_of_the_prefactor_of_exp(−ΔH/RT)_per_s": 0.9}}, "400 °C": {"log10_of_the_rate_per_s": {"ωB97M-V": -6.1, "PBE0-D3(BJ)": -5.8, "r²SCAN-D4": -5.4, "ωB97M(2)": -6.4, "CCSD(T)": -6.6}, "spread_across_methods_in_powers_of_ten": 1.2, "in_ωB97M-V": {"set_by": "the saddle", "ΔH_kJ_per_mol": 93, "log10_of_the_prefactor_of_exp(−ΔH/RT)_per_s": 1.1}}}, "species": [{"species": "SiMe(OMe)3", "name": "trimethoxy(methyl)silane", "formula": "C4H12O3Si", "spin": "singlet", "starts_relaxed": {"by the learned potential": 32, "by DFT, until clearly higher": 3}, "in_PBE0-D3(BJ)": {"bonds_to_the_centre": [{"ligand": "Me", "count": 1, "distances_Å": {"Si–C": 1.848}, "bond_order": 0.83, "relaxed_force_constant_N_per_m": 310, "ligand's_intrinsic_charge_e": -0.32}, {"ligand": "OMe", "count": 2, "distances_Å": {"Si–O": 1.631}, "bond_order": 0.77, "relaxed_force_constant_N_per_m": 478, "ligand's_intrinsic_charge_e": -0.46}, {"ligand": "OMe", "count": 1, "distances_Å": {"Si–O": 1.642}, "bond_order": 0.75, "relaxed_force_constant_N_per_m": 454, "ligand's_intrinsic_charge_e": -0.47}], "angles_degrees": {"C–Si–O": [107, 112, 114], "O–Si–O": [105, 108, 112]}, "centre's_charge_e": {"intrinsic": 1.7, "Bader": 3.17}, "dipole_moment_D": 1.15, "highest_filled_level_eV": -8.06, "orbital_gap_eV": 7.87, "zero_point_energy_kJ_per_mol": 434.5, "entropy_at_298_K_J_per_mol_K": 463, "strongest_harmonic_infrared_bands_[cm⁻¹,km/mol]": [[860, 162], [880, 150], [1147, 557], [1217, 284], [3018, 134]], "atoms_Å": "Si 0.000 0.000 0.000; C 1.064 1.033 -1.103; H 1.207 0.538 -2.064; H 2.045 1.200 -0.653; H 0.609 2.007 -1.292; C 1.672 -1.713 1.240; O 0.629 -1.469 0.326; H 1.789 -2.792 1.345; H 2.620 -1.298 0.883; H 1.450 -1.285 2.221; C -2.453 -1.039 -0.287; O -1.413 -0.225 -0.782; H -2.766 -0.725 0.714; H -3.304 -0.951 -0.962; H -2.144 -2.086 -0.242; C -0.746 2.000 1.637; O -0.221 0.706 1.466; H -1.716 2.111 1.141; H -0.067 2.764 1.244; H -0.882 2.178 2.704"}}, {"species": "H2O", "name": "water", "formula": "H2O", "smiles": "O", "spin": "singlet"}, {"species": "SiMe(OH)(OMe)2", "name": "hydroxydimethoxy(methyl)silane", "formula": "C3H10O3Si", "spin": "singlet", "starts_relaxed": {"by the learned potential": 32, "by DFT, until clearly higher": 3}, "in_PBE0-D3(BJ)": {"bonds_to_the_centre": [{"ligand": "Me", "count": 1, "distances_Å": {"Si–C": 1.844}, "bond_order": 0.84, "relaxed_force_constant_N_per_m": 313, "ligand's_intrinsic_charge_e": -0.31}, {"ligand": "OH", "count": 1, "distances_Å": {"Si–O": 1.639}, "bond_order": 0.79, "relaxed_force_constant_N_per_m": 477, "ligand's_intrinsic_charge_e": -0.46}, {"ligand": "OMe", "count": 1, "distances_Å": {"Si–O": 1.634}, "bond_order": 0.77, "relaxed_force_constant_N_per_m": 461, "ligand's_intrinsic_charge_e": -0.46}, {"ligand": "OMe", "count": 1, "distances_Å": {"Si–O": 1.644}, "bond_order": 0.75, "relaxed_force_constant_N_per_m": 454, "ligand's_intrinsic_charge_e": -0.47}], "angles_degrees": {"C–Si–O": [106, 112, 113], "O–Si–O": [104, 111]}, "centre's_charge_e": {"intrinsic": 1.71, "Bader": 3.17}, "dipole_moment_D": 1.55, "highest_filled_level_eV": -8.12, "orbital_gap_eV": 7.89, "zero_point_energy_kJ_per_mol": 359.5, "entropy_at_298_K_J_per_mol_K": 430, "strongest_harmonic_infrared_bands_[cm⁻¹,km/mol]": [[839, 127], [891, 293], [946, 122], [1147, 400], [1216, 178]], "atoms_Å": "Si 0.000 0.000 0.000; C 0.260 -1.055 -1.490; H -0.691 -1.412 -1.890; H 0.759 -0.486 -2.275; H 0.880 -1.920 -1.248; O 1.407 0.611 0.576; H 1.621 0.385 1.480; C -1.341 2.295 0.352; O -0.997 1.205 -0.473; H -0.455 2.862 0.648; H -1.861 1.964 1.257; H -2.006 2.952 -0.209; C -1.885 -1.465 1.233; O -0.632 -0.823 1.275; H -2.141 -1.788 2.242; H -1.860 -2.347 0.585; H -2.672 -0.793 0.873"}}, {"species": "MeOH", "name": "methanol", "formula": "CH4O", "smiles": "CO", "spin": "singlet"}], "run_times": ["search over shapes, conformers and spins, with the learned potential OrbMol-v2, 4 runs (3 to 20 atoms): 13 to 43 s each on 4 vCPUs (AMD EPYC, Intel Xeon).", "PBE0-D3(BJ) relaxations and vibrations, in the DFT code, 2 runs (17 to 20 atoms): 51 to 64 s each on 8 vCPUs (AMD EPYC).", "single points in four functionals, with PBE0's charges and bond orders, in the DFT code, 3 runs (17 to 23 atoms): 48 to 74 s each on 8 vCPUs (AMD EPYC).", "PBE0-D3(BJ) relaxations and vibrations, in the DFT code, 2 runs (3 to 6 atoms): 7 to 16 s each on 4 vCPUs (AMD EPYC).", "single points in four functionals, with PBE0's charges and bond orders, in the DFT code, 2 runs (3 to 6 atoms): 13 to 20 s each on 4 vCPUs (AMD EPYC).", "CCSD(T) in a triple-zeta basis, and MP2 in a quadruple-zeta one, in the DFT code, 2 runs (17 to 20 atoms): 107 to 241 s each on 16 vCPUs (AMD EPYC).", "CCSD(T) in a triple-zeta basis, and MP2 in a quadruple-zeta one, in the DFT code, 2 runs (3 to 6 atoms): 3 to 5 s each on 4 vCPUs (AMD EPYC).", "search for the saddle point, with the learned potential OrbMol-v2 (23 atoms): 653 s on 4 vCPUs (AMD EPYC).", "PBE0-D3(BJ) saddle search and vibrations, in the DFT code (23 atoms): 92 s on 8 vCPUs (AMD EPYC).", "CCSD(T) in a triple-zeta basis, and MP2 in a quadruple-zeta one, in the DFT code (23 atoms): 324 s on 32 vCPUs (AMD EPYC)."]}